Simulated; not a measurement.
{"formula": "Ba2Zn3F10", "space_group": "C2/m", "property": "band gap", "method": {"name": "HSE06, without phonons or spin–orbit coupling, but for the values that name the coupling", "program": "dft"}, "notes": ["HSE06's band edges were sought on its k-mesh, at points where the ground state's bands lie at or near their edges, and where its own levels pointed to a narrower gap. So a place that symmetry doesn't fix is usually taken from those bands, and is only rough.", "Coordinates of k are in the reciprocal axes of the conventional cell."], "values": {"band_gap_eV": 7.01, "gap_type": "indirect", "valence_top_at": "near k = (1, 0.22, −0.33)", "conduction_bottom_at": "Γ", "least_direct_gap_eV": 7.06, "least_direct_gap_at": "Γ", "band_gap_with_spin_orbit_eV": 7.0}, "structure": {"cell": {"a": 18.675, "b": 5.997, "c": 7.841, "beta": 111.48}, "sites": [["Ba", "4i", 0.1151, 0, 0.7206], ["Ba", "4i", 0.2197, 0, 0.314], ["Zn", "4g", 0, 0.2426, 0], ["Zn", "4i", 0.3238, 0, 0.9789], ["Zn", "4i", 0.4258, 0, 0.5468], ["F", "4e", 0.25, 0.25, 0], ["F", "4h", 0, 0.2754, 0.5], ["F", "4i", 0.0153, 0, 0.1868], ["F", "4i", 0.2628, 0, 0.7145], ["F", "4i", 0.3653, 0, 0.253], ["F", "4i", 0.4802, 0, 0.8188], ["F", "8j", 0.1123, 0.2365, 0.0314], ["F", "8j", 0.1495, 0.2597, 0.4751]], "relaxed_in": "r²SCAN", "starting_structure": "a calculated one from the Materials Project"}, "ground_state": {"method": "r²SCAN", "program": "dft", "energy_above_hull_meV_per_atom": 0, "band_gap_eV": 5.3, "magnetic_order": "none"}, "notes_on_the_results": {"notes": ["The gap with spin–orbit coupling is HSE06's, less the 0.01 eV that the coupling takes from the gap in r²SCAN on this structure."], "on_the_method": {"known_error": "In our tests on 19 halides to which it gave over 6 eV, HSE06 was 2 eV narrower than the measured gap on average."}}, "run_times": {"this_property": ["HSE06 single point with band energies (30 atoms, 16 k-points, bands at 4 k-points): 44 s on 16 vCPUs (AMD EPYC).", "r²SCAN+SOC single point with band energies (30 atoms, 24 k-points, with a search for the band edges over many further k-points): 37 s on 16 vCPUs (AMD EPYC).", "Together these used 22 vCPU-minutes.", "Of these, the runs added for a study of the band edges with spin–orbit coupling (methods run: r²SCAN+SOC) used 9.9 vCPU-minutes.", "A calculation may also rest on runs that weren't added for it."]}}